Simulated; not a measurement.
{"series": "Loss of an alkene from X in ZnHX, in the gas", "what_changes": "the ligand X", "about": "These values are gathered from the members' own records, and the series may have further members that aren't given here. A pair of members is compared in the methods that have both. The methods disagree on it if two put it in opposite orders, each by more than any stated margin, and it's otherwise too close to tell if one is within that margin. Signs are counted likewise. A percentage is null where the mean size is within the margin. Agreement between methods doesn't show that they're right.", "quantities": [{"quantity": "the reaction's enthalpy at 298 K, in kJ/mol", "methods_and_checks": ["Single points, in Gaussian bases, on PBE0-D3(BJ) structures, with shared vibrational and spin–orbit terms. CCSD(T) is in a triple-zeta basis, with MP2's correction to quadruple zeta. A member may never have been made. The check that follows covers only the members that are marked as within it. On 16 measured enthalpies of reductive elimination (of H2, CH4, SiH4 or a halogen, mostly from groups 13 and 14), ωB97M-V is off by a mean of 11 kJ/mol (3.7%), and passes the marks that were set beforehand."], "members": [{"member": "ZnH(NHtBu) (X = NHtBu, tert-butylamido)", "ωB97M-V": 60.3, "PBE0-D3(BJ)": 66.8, "r²SCAN-D4": 62.3, "ωB97M(2)": 66.6, "CCSD(T)": 68.8}, {"member": "ZnH(NEtMe) (X = NEtMe, ethylmethylamido)", "ωB97M-V": 81.4, "PBE0-D3(BJ)": 96.2, "r²SCAN-D4": 90.1, "ωB97M(2)": 85.8, "CCSD(T)": 83.4}, {"member": "ZnH(NEt2) (X = NEt2, diethylamido)", "ωB97M-V": 81.0, "PBE0-D3(BJ)": 95.6, "r²SCAN-D4": 89.3, "ωB97M(2)": 85.1, "CCSD(T)": 82.5}, {"member": "ZnH(NiPr2) (X = NiPr2, diisopropylamido)", "ωB97M-V": 73.1, "PBE0-D3(BJ)": 83.1, "r²SCAN-D4": 77.2, "ωB97M(2)": 78.6, "CCSD(T)": 79.3}, {"member": "ZnH(OEt) (X = OEt, ethoxo)", "ωB97M-V": 47.5, "PBE0-D3(BJ)": 61.4, "r²SCAN-D4": 56.4, "ωB97M(2)": 49.8, "CCSD(T)": 47.4}, {"member": "ZnH(OiPr) (X = OiPr, isopropoxo)", "ωB97M-V": 54.0, "PBE0-D3(BJ)": 63.7, "r²SCAN-D4": 60.7, "ωB97M(2)": 57.7, "CCSD(T)": 57.7}, {"member": "ZnH(OtBu) (X = OtBu, tert-butoxo)", "ωB97M-V": 55.9, "PBE0-D3(BJ)": 60.9, "r²SCAN-D4": 60.1, "ωB97M(2)": 60.9, "CCSD(T)": 63.0}], "agreement": {"margin": 4.0, "all methods": {"on_each_member's_sign": {"agree": 7, "disagree": 0}, "on_each_pair's_order": {"agree": 14, "disagree": 0, "too_close_to_tell": 7}}, "PBE0-D3(BJ) against ωB97M-V": {"on_each_member's_sign": {"agree": 7, "disagree": 0}, "on_each_pair's_order": {"agree": 16, "disagree": 0, "too_close_to_tell": 5}, "mean_difference": 10.6, "mean_absolute_difference_as_percent_of_the_mean_size": 16.4, "mean_absolute_difference_in_changes_between_members_as_percent_of_their_mean_size": 28.8}, "r²SCAN-D4 against ωB97M-V": {"on_each_member's_sign": {"agree": 7, "disagree": 0}, "on_each_pair's_order": {"agree": 16, "disagree": 0, "too_close_to_tell": 5}, "mean_difference": 6.13, "mean_absolute_difference_as_percent_of_the_mean_size": 9.5, "mean_absolute_difference_in_changes_between_members_as_percent_of_their_mean_size": 19.7}, "ωB97M(2) against ωB97M-V": {"on_each_member's_sign": {"agree": 7, "disagree": 0}, "on_each_pair's_order": {"agree": 19, "disagree": 0, "too_close_to_tell": 2}, "mean_difference": 4.47, "mean_absolute_difference_as_percent_of_the_mean_size": 6.9, "mean_absolute_difference_in_changes_between_members_as_percent_of_their_mean_size": 9.5}, "CCSD(T) against ωB97M-V": {"on_each_member's_sign": {"agree": 7, "disagree": 0}, "on_each_pair's_order": {"agree": 18, "disagree": 0, "too_close_to_tell": 3}, "mean_difference": 4.13, "mean_absolute_difference_as_percent_of_the_mean_size": 6.4, "mean_absolute_difference_in_changes_between_members_as_percent_of_their_mean_size": 23.8}}}, {"quantity": "the saddle point's enthalpy over the separate reactants at 298 K, in kJ/mol", "methods_and_checks": ["Single points, in Gaussian bases, on PBE0-D3(BJ) structures, with shared vibrational and spin–orbit terms. CCSD(T) is in a triple-zeta basis, with MP2's correction to quadruple zeta. A member may never have been made. The check that follows covers only the members that are marked as within it. A check on 9 measured activation energies (of β-hydride elimination from alkyls of B, Al and Ga, and of the decay of SiH4, Si2H6 and GeH4) missed its marks, as only 5 gave a saddle in PBE0. With ωB97M-V added for such saddles, 9 of the same cases give one, and ωB97M-V is off by a mean of 10 kJ/mol (6.3%), and most on Si2H6, whose saddle lies under its products. Its changes between like molecules are 83% off, and too few are clear for a verdict."], "members": [{"member": "ZnH(NHtBu) (X = NHtBu, tert-butylamido)", "ωB97M-V": 273.3, "PBE0-D3(BJ)": 261.7, "r²SCAN-D4": 258.6, "ωB97M(2)": 277.7, "CCSD(T)": 273.9}, {"member": "ZnH(NEtMe) (X = NEtMe, ethylmethylamido)", "ωB97M-V": 270.2, "PBE0-D3(BJ)": 260.8, "r²SCAN-D4": 258.0, "ωB97M(2)": 272.2, "CCSD(T)": 267.9}, {"member": "ZnH(NEt2) (X = NEt2, diethylamido)", "ωB97M-V": 272.1, "PBE0-D3(BJ)": 262.9, "r²SCAN-D4": 261.2, "ωB97M(2)": 274.2, "CCSD(T)": 269.8}, {"member": "ZnH(NiPr2) (X = NiPr2, diisopropylamido)", "ωB97M-V": 262.5, "PBE0-D3(BJ)": 254.8, "r²SCAN-D4": 252.2, "ωB97M(2)": 265.6, "CCSD(T)": 261.0}, {"member": "ZnH(OEt) (X = OEt, ethoxo)", "ωB97M-V": 252.5, "PBE0-D3(BJ)": 247.2, "r²SCAN-D4": 238.7, "ωB97M(2)": 254.2, "CCSD(T)": 255.5}, {"member": "ZnH(OiPr) (X = OiPr, isopropoxo)", "ωB97M-V": 254.1, "PBE0-D3(BJ)": 248.0, "r²SCAN-D4": 235.8, "ωB97M(2)": 254.7, "CCSD(T)": 258.1}, {"member": "ZnH(OtBu) (X = OtBu, tert-butoxo)", "ωB97M-V": 251.6, "PBE0-D3(BJ)": 243.4, "r²SCAN-D4": 228.1, "ωB97M(2)": 250.8, "CCSD(T)": 256.9}], "agreement": {"margin": 4.0, "all methods": {"on_each_member's_sign": {"agree": 7, "disagree": 0}, "on_each_pair's_order": {"agree": 14, "disagree": 0, "too_close_to_tell": 7}}, "PBE0-D3(BJ) against ωB97M-V": {"on_each_member's_sign": {"agree": 7, "disagree": 0}, "on_each_pair's_order": {"agree": 15, "disagree": 0, "too_close_to_tell": 6}, "mean_difference": -8.21, "mean_absolute_difference_as_percent_of_the_mean_size": 3.1, "mean_absolute_difference_in_changes_between_members_as_percent_of_their_mean_size": 22.4}, "r²SCAN-D4 against ωB97M-V": {"on_each_member's_sign": {"agree": 7, "disagree": 0}, "on_each_pair's_order": {"agree": 15, "disagree": 0, "too_close_to_tell": 6}, "mean_difference": -14.8, "mean_absolute_difference_as_percent_of_the_mean_size": 5.6, "mean_absolute_difference_in_changes_between_members_as_percent_of_their_mean_size": 47.3}, "ωB97M(2) against ωB97M-V": {"on_each_member's_sign": {"agree": 7, "disagree": 0}, "on_each_pair's_order": {"agree": 15, "disagree": 0, "too_close_to_tell": 6}, "mean_difference": 1.87, "mean_absolute_difference_as_percent_of_the_mean_size": 0.8, "mean_absolute_difference_in_changes_between_members_as_percent_of_their_mean_size": 17.4}, "CCSD(T) against ωB97M-V": {"on_each_member's_sign": {"agree": 7, "disagree": 0}, "on_each_pair's_order": {"agree": 14, "disagree": 0, "too_close_to_tell": 7}, "mean_difference": 0.971, "mean_absolute_difference_as_percent_of_the_mean_size": 1.0, "mean_absolute_difference_in_changes_between_members_as_percent_of_their_mean_size": 33.1}}}]}